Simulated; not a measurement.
{"formula": "Ca2CrReO6", "space_group": "P2_1/c", "property": "orbital make-up of the electronic states", "method": {"name": "r²SCAN+U (U = 1 eV on Cr), with Löwdin's projections of the states", "program": "our DFT code", "known_error": "In our tests on eleven compounds of Cr to Ni, VASP's U, which acts on other orbitals than our DFT code's, gave the d states 1 to 9 points more of the valence edge, in one made the lowest empty state another band's, and moved the d states' centre up by up to 0.4 eV and the anion's p down by up to 0.6 in the five where those were compared, while another choice of orbitals often changes a share by 10 to 60% of itself."}, "notes": ["Our DFT code projects the states on free atoms' orbitals, made orthogonal by Löwdin's method, and our own script averages over energy, so counts and shares are approximate.", "A shell's centre is the mean energy of the middle 80% of its filled states, over all its element's atoms, and its marks are the means around their 10% and 90% points. Its count includes its share of the bonds, so a formally empty shell has one too.", "What a shell has below the lowest energy that is counted, as in the 2s bands of N, O and F, is left out, so its count can be short.", "Energies are from the Fermi level, and states are counted down to −12 eV. A shell may have gaps between its marks, so its centre is a mean and needn't be a level. Weight in a distant band can pull a mark far out, and the centre too.", "The U lowers the filled states of the shell that it acts on and raises the empty ones, so these figures depend on its size.", "Densities of states are of both spins, and are converged to about 5%, except beside narrow peaks and in dips. Those at the Fermi level are averaged over about 0.1 eV, so beside a steep edge they take in its tail.", "The rest of the states lies in shells that aren't named, such as most elements' outer s, or in no orbital, as between the atoms. Most metals' empty p shells aren't projected on, so their neighbours' counts and shares take in part of that weight.", "The empty d shell of Ca is projected on for the shares, and not for the counts.", "The d shell of Ca is wide enough to take in part of the neighbours' states, so its weight at the Fermi level can be too high.", "These states are calculated without spin–orbit coupling, which would split Re 5d.", "The remaining notes are on the crystal's structure and ground state.", "The ground state's two gaps alone don't show whether spin–orbit coupling has inverted the bands.", "The magnetic orders were compared without spin–orbit coupling, which is strong on Re, and can change which is lowest.", "r²SCAN+U can choose the wrong magnetic order, or give one to a crystal that really has none."], "caution": "The crystal's structure or ground state is in some doubt; see the notes after the results.", "values": {"filled_shells": {"Cr 3d": {"electrons_per_atom": 4.1, "centre_eV": -3.74, "lower_mark_eV": -6.9, "upper_mark_eV": -1.6}, "Re 5d": {"electrons_per_atom": 4.4, "centre_eV": -5.22, "lower_mark_eV": -7.6, "upper_mark_eV": -0.3}, "O 2p": {"electrons_per_atom": 5.1, "centre_eV": -4.9, "lower_mark_eV": -7.3, "upper_mark_eV": -2.9}}, "states_at_the_fermi_level_per_eV_per_atom": 0.13, "mean_states_per_eV_per_atom_in_ranges_from_the_fermi_level": {"−1.5 to 0 eV": 0.15, "−0.3 to 0 eV": 0.22, "0 to 0.3 eV": 0.26, "0 to 1.5 eV": 0.23}, "shares_at_the_fermi_level_percent": {"Re 5d": 56, "O 2p": 37, "Ca 3d": 2, "Cr 3d": 2, "the rest": 3}, "states_at_the_fermi_level_per_eV_per_atom_of_its_element": {"Ca 3d": 0.015, "Cr 3d": 0.03, "Re 5d": 0.74, "O 2p": 0.081}}, "structure": {"cell": {"a": 5.36, "b": 5.507, "c": 9.306, "beta": 125.23}, "sites": [["Ca", "4e", 0.2388, 0.0477, 0.7502], ["Cr", "2a", 0, 0, 0], ["Re", "2d", 0.5, 0, 0.5], ["O", "4e", 0.1667, 0.204, 0.4592], ["O", "4e", 0.249, 0.7055, 0.4553], ["O", "4e", 0.3328, 0.0218, 0.2527]], "relaxed_in": "r²SCAN+U (U = 1 eV on Cr)", "starting_structure": "a calculated one from the Materials Cloud three-dimensional crystals database, as copied in the data set Massive Atomic Diversity"}, "ground_state": {"method": "r²SCAN+U", "program": "our DFT code", "energy_above_hull_meV_per_atom": 1, "magnetic_order": "ferrimagnetic"}, "notes_on_the_results": {"notes": ["Within 1.5 eV of the Fermi level the density of states, per eV and atom and averaged over about 0.1 eV, is highest (0.49) at +1.45 eV. Unaveraged, it is under 0.002, as in a gap or a very light band, from about −1.38 to −1.12 eV.", "The remaining notes are on the crystal's structure and ground state.", "The electrons with a U may settle in several states, and this is the lowest that a search found in this cell.", "The crystal comes out as a metal with its U, which suits insulators: a U favours moments, and an order of charges or orbitals that would open a gap can be missed."]}, "run_times": {"this_property": ["Our DFT code, r²SCAN+U single point with density of states, 2 runs (20 atoms, 245 k-points, 1,296-point k-mesh for the density of states, spin-polarised): 1.8 to 2.5 min each on 16 vCPUs (AMD EPYC).", "Of these, the runs added for the analysis of the shells (methods run: r²SCAN+U) used 29 vCPU-minutes.", "Of these, the runs added for the analysis of the Fermi level (methods run: r²SCAN+U) used 41 vCPU-minutes.", "A calculation may also rest on runs that weren't added for it."]}}